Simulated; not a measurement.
{"formula": "MnGaTaO6", "space_group": "P4_2nm", "property": "electric field gradients and quadrupole couplings", "method": {"name": "r²SCAN+U (U = 1.7 eV on Mn)", "program": "dft", "known_error": "In our tests on 74 crystals, none a known magnet or with a U, 83 quadrupole couplings lay typically 10% from the measured ones, but small ones can be far off, and in four salts with nearly degenerate d orbitals Fe's Mössbauer splittings were mostly 1.6 to 3 times too large."}, "notes": ["The gradients are for atoms at rest. Vzz is the tensor's principal value of largest size. A coupling is the size of eQVzz/h, for the isotope's tabulated quadrupole moment Q (Stone, IAEA, INDC(NDS)-0833, 2021). A site's number counts its element's sites in the structure's order.", "Spin–orbit coupling is left out, which can move the gradients at and beside Ta. In our tests it moved some heavy elements' by next to nothing, and Bi's in Bi₂Se₃ by over half.", "The gradients are those of the magnetic state, whose order, uneven filling of the orbitals or slight distortion can give a site a gradient or an asymmetry that the structure's symmetry forbids. Where it makes a site's atoms differ, the largest is given. An NQR line leaves out the hyperfine field of that order, which would split it.", "The remaining notes are on the crystal's structure and ground state.", "In our tests on oxides, the gap in r²SCAN with a U missed measured ones by 0.5 eV on average, and was about as often too wide as too narrow.", "r²SCAN+U can choose the wrong magnetic order, or give one to a crystal that really has none."], "caution": "Some of these results are doubtful; see the notes after them.", "values": {"sites": {"Mn": {"Vzz_1e21_V_per_m2": -0.53, "asymmetry": 0.13, "isotope": "55Mn", "quadrupole_coupling_size_MHz": 4.23, "highest_NQR_line_MHz": 1.26}, "Ga": {"Vzz_1e21_V_per_m2": -1.57, "asymmetry": 0.31, "Vzz_axis": "along c", "isotope": "69Ga", "quadrupole_coupling_size_MHz": 6.47, "highest_NQR_line_MHz": 3.29}, "Ta": {"Vzz_1e21_V_per_m2": -13.3, "asymmetry": 0.83, "isotope": "181Ta", "quadrupole_coupling_size_MHz": 1017, "highest_NQR_line_MHz": 202}, "O1": {"Vzz_1e21_V_per_m2": -7.27, "asymmetry": 0.69, "isotope": "17O", "quadrupole_coupling_size_MHz": 4.5, "highest_NQR_line_MHz": 1.25}, "O2": {"Vzz_1e21_V_per_m2": 7.62, "asymmetry": 0.75, "isotope": "17O", "quadrupole_coupling_size_MHz": 4.72, "highest_NQR_line_MHz": 1.3}, "O3": {"Vzz_1e21_V_per_m2": 7.94, "asymmetry": 0.79, "isotope": "17O", "quadrupole_coupling_size_MHz": 4.92, "highest_NQR_line_MHz": 1.35}}}, "structure": {"cell": {"a": 4.565, "c": 8.905}, "sites": [["Mn", "2a", 0, 0, 0], ["Ga", "2a", 0, 0, 0.3319], ["Ta", "2a", 0, 0, 0.6653], ["O", "4c", 0.1912, 0.1912, 0.1617], ["O", "4c", 0.1933, 0.1933, 0.8374], ["O", "4c", 0.2044, 0.2044, 0.5012]], "relaxed_in": "r²SCAN+U (U = 1.7 eV on Mn)", "starting_structure": "a calculated one from the Alexandria database"}, "ground_state": {"method": "r²SCAN+U", "program": "dft", "energy_above_hull_meV_per_atom": 26, "magnetic_order": "antiferromagnetic"}, "notes_on_the_results": {"notes": ["By Löwdin's projections, Ga's p orbital along the axis of Vzz holds 0.45 electrons, and the two across it 0.43 each on average. These counts move charge from anions to cations, so they compare only between sites with like neighbours, and to about 0.03 electron. In our tests an imbalance of under 0.2 electron followed the gradient poorly.", "Where the asymmetry is near 1, Vzz's sign and axis say little."]}, "run_times": {"this_property": ["r²SCAN+U single point with electric field gradients (36 atoms, 128 k-points, spin-polarised): 34 s on 16 vCPUs (AMD EPYC).", "r²SCAN+U single point (36 atoms, 128 k-points, spin-polarised): 43 s on 16 vCPUs (AMD EPYC).", "Together these used 21 vCPU-minutes."]}}